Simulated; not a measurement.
{"reaction": "[Zn(C₂H₃N₃)₂(H₂O)₄]²⁺ ⇌ [Zn(C₂H₂N₃)(C₂H₃N₃)(H₂O)₄]⁺ + H⁺", "what": "Loss of a proton from Zn(II) with 2 × 1,2,4-triazole, at a net charge of +2", "ligand": {"name": "1,2,4-triazole", "as_a_neutral_molecule": "C₂H₃N₃", "SMILES_without_its_movable_protons,_and_with_its_donors_numbered": "c1[n:3]c[n-:1][n:2]1"}, "about": "An equilibrium in water at 25 °C and infinite dilution, of the sort that decides what wet etches, cleans and polishes dissolve and keep in solution. A complex here has one central atom, and is given in its lowest form found, with whatever number of bound waters that has. Ions and ligands are crossed to fill series, so many of these species would really precipitate, polymerise or react further, or form too slowly to be seen, and none of that is considered.", "series": ["Loss of a proton from M(II) with 2 × 1,2,4-triazole, at a net charge of +2", "Loss of a proton from Zn(II) with 2 × L, at a net charge of +2", "Loss of a proton from Zn(II) with n × 1,2,4-triazole, at a net charge of +2", "Loss of a proton from Zn(II) with 2 × 1,2,4-triazole, at a net charge of q"], "method": {"solvent": "There are two models of the water, both inside a continuum. The fuller one gives each solute 12 explicit outer waters, beyond any that are bound to its centre. The other has no outer waters. The continuum has no hydrogen bonds, and hydrates small or highly charged ions too weakly, so without outer waters a reaction that neutralises charge is often too favourable by many powers of ten.", "structures": "The learned potential OrbMol-v2, with a cheap continuum and corrections from DFT, searched the number of bound waters, the donors, the protons' places, the shape and the conformation. The lowest forms were then relaxed in B3LYP-D4 by PySCF, in C-PCM water with SMD's radii, with def2-SVP on H to F, def2-TZVP on heavier atoms (less the main groups' f functions), and diffuse functions on N, chalcogens and halogens. They were ranked by their free energy in ωB97M-V, the main method, less 8 kJ/mol for each bound water, which is our estimate of its gain from outer waters. The lowest was given outer waters, as were any close second and any likely form with one or two more bound waters, which may last only among outer ones. The lowest of those was then taken, by that method and the potential's vibrations, or by DFT's own where those were in doubt. It's used in every method. The model with no outer waters uses the form from which that cluster was begun, which needn't be its own lowest. Except under its clusters, a species is described below as it is with no outer waters.", "outer_waters": "The learned potential searched about 250 arrangements of the outer waters on that form, and B3LYP-D4 relaxed the whole of the likeliest cluster in which the solute keeps its protons and ligands. Its vibrations are from one-sided differences of DFT's forces, less the potential's estimate of their anharmonic error. A solute X has the chemical potential of X(H₂O)₁₂, less that of (H₂O)₁₂ at a twelfth of the liquid's concentration. One minimum so stands for the liquid's many arrangements. Bound waters may come off as it relaxes, which leaves more than 12 outer ones, and those further ones are subtracted at water's own chemical potential. The solute's conformation isn't searched again among the waters, so it may keep an inner hydrogen bond that they would really open. A free ligand, or an ion with only water's ligands, usually has the mean of two or three independent searches. Any CCSD(T) value with outer waters is ωB97M-V's, plus what CCSD(T) changes in the reaction without them, in which each proton is for this counted as H₃O⁺ less H₂O. There is none if a species has another form among the waters.", "free_energies": "All methods share the terms for nuclear motion: a rigid rotor with B3LYP-D4's unscaled harmonic vibrations, from differences of its forces, with Grimme's free-rotor entropy for modes under about 100 cm⁻¹. Small imaginary wavenumbers, which waters' nearly free turns often give, count as real. The terms include the spin's multiplicity and the symmetry number, which for a complex and its clusters is that of its donors on the nearest ideal polyhedron, halved if it's chiral and its ligand isn't. A linear complex has the whole molecule's, if that is larger. Other forms, conformers and orbital degeneracy aren't counted. Solutes are at 1 mol/L, and water is the pure liquid.", "energies": "Final energies are single points by PySCF, in the def2-TZVPD basis with density fitting, in SMD's continuum of water at 25 °C, with SMD18's radii for Br and I and at least 2 Å for each metal. Elements past Kr have def2's scalar-relativistic core potentials, and there is no other relativity, no spin–orbit coupling and no counterpoise correction. The second continuum is C-PCM, with 1.2 times the van der Waals radii (1.32 Å for H, and at least 2.4 Å for metals) and no surface tensions. The values in a vacuum are on the same structures. There most ions with two or more negative charges don't bind their last electrons, which only the basis holds in.", "water": "With outer waters, a water molecule's chemical potential is the step from (H₂O)₁₂ to (H₂O)₁₃, by the means of about 16 searches of each. Without them, it's that of one molecule in the continuum, at 55.34 mol/L.", "protons": "With outer waters, the proton's chemical potential is calculated, as the step from (H₂O)₁₂ to H⁺(H₂O)₁₂. Without them it isn't calculated: its hydration free energy is −1112.5 kJ/mol, which Tissandier and colleagues derived from measurements (as given by Kelly, Cramer and Truhlar, J. Phys. Chem. B 111, 408).", "properties": "Charges, spins and Wiberg's bond orders are of ωB97M-V's orbitals in SMD, in intrinsic atomic orbitals that are built on the free atoms' Hartree–Fock orbitals. The frontier levels are that calculation's too, where the lowest empty one is often a diffuse state, and the dipole is about the centre of mass.", "tests": "Of 464 species that were searched again with twice the starts, 13 came out over 14 kJ/mol lower with outer waters, which is 2.5 powers of ten in a constant, and 13 as much higher. The largest fall was 25 kJ/mol. Of 925 searches of outer waters on ions that had several, 1 ended over 25 kJ/mol above their middle one, or the lower of two. Such a stray is left out, but wouldn't be noticed in a complex with a ligand, which nearly always has only one. In 189 reactions with no outer waters, ωB97M-V/def2-QZVPPD was 2.9 kJ/mol from the main method on average (4.2% of their free energies' mean size). In 189 reactions with no outer waters, ωB97M-V by Psi4 was 0.9 kJ/mol from the main method on average (1.3% of their free energies' mean size).", "runs": "The runs below include those on rival forms, whose warnings needn't apply to the forms that are used."}, "results": [{"model": "with 12 outer waters", "equation": "[Zn(C₂H₃N₃)₂(H₂O)₄]²⁺ ⇌ [Zn(C₂H₂N₃)(C₂H₃N₃)(H₂O)₄]⁺ + H⁺", "known_error": "Against 183 pKa values of complexes and oxoacids that were measured, or follow from measured constants, ωB97M-V's values with 12 outer waters were 1.6 powers of ten off on average (26% of their mean size), with a mean error of −0.3. The other methods' average misses were: PBE0-D3(BJ) 2.2, r²SCAN-D4 2.6, CCSD(T) 2.1 (on 81). Between like-charged cases that differ only in the ion or the ligand, the 1548 changes were off by 55% of their measured mean size, and 90% of the 1221 of a power of ten or more had the right sign. Within one oxidation state, the 563 changes were off by 80% of their measured mean size, and 85% of the 362 of a power of ten or more had the right sign. The check of ωB97M-V, whose marks were 2 powers of ten, 50% and 85%, was missed. For the 27 with this case's charges, the mean error was −0.4, with a standard deviation of 1.6. For the 5 with this ion, the mean error was −0.3, with a standard deviation of 2.0. Too few have this ligand to give an error for those.", "scatter": "Independent searches of one solute's outer waters scatter by about 6 kJ/mol, which here is a standard deviation of about 1.4 in the value.", "pKa": {"ωB97M-V": 4.5, "PBE0-D3(BJ)": 3.9, "r²SCAN-D4": 3.6}, "agreement": "The 3 methods agree in sign, and span 0.9, or 20% of ωB97M-V's value. They share the structures and the model of the water, whose errors aren't in that spread."}, {"model": "with no outer waters", "equation": "[Zn(C₂H₃N₃)₂(H₂O)₄]²⁺ ⇌ [Zn(C₂H₂N₃)(C₂H₃N₃)(H₂O)₄]⁺ + H⁺", "known_error": "Against 184 pKa values of complexes and oxoacids that were measured, or follow from measured constants, ωB97M-V's values with no outer waters were 3.7 powers of ten off on average (61% of their mean size), with a mean error of −1.6. The other methods' average misses were: PBE0-D3(BJ) 3.7, r²SCAN-D4 3.6, LC-ωPBE-D3(BJ) 3.8, CCSD(T) 4.3 (on 98). Between like-charged cases that differ only in the ion or the ligand, the 1583 changes were off by 91% of their measured mean size, and 87% of the 1256 of a power of ten or more had the right sign. Within one oxidation state, the 564 changes were off by 118% of their measured mean size, and 85% of the 363 of a power of ten or more had the right sign. The check of ωB97M-V, whose marks were 2 powers of ten, 50% and 85%, was missed. For the 27 with this case's charges, the mean error was −3.1, with a standard deviation of 2.6. For the 5 with this ion, the mean error was −0.3, with a standard deviation of 3.6. Too few have this ligand to give an error for those.", "pKa": {"ωB97M-V": 4.3, "PBE0-D3(BJ)": 6.8, "r²SCAN-D4": 5.6, "LC-ωPBE-D3(BJ)": 7.8}, "agreement": "The 4 methods agree in sign, and span 3.5, or 81% of ωB97M-V's value. They share the structures and the model of the water, whose errors aren't in that spread.", "in_another_continuum": {"ωB97M-V in C-PCM": 3.9}}], "free_energy's_parts_kJ_per_mol": {"ωB97M-V energy in a vacuum": 796.7, "ωB97M-V SMD solvation": 395.4, "the protons' cited hydration": -1112.5, "B3LYP-D4 nuclear motion, with spin and symmetry": -55.0, "total with no outer waters": 24.6, "ωB97M-V change to the model with outer waters": 1.1, "total with 12 outer waters": 25.7}, "species": [{"species": "[Zn(C₂H₃N₃)₂(H₂O)₄]²⁺", "spin": "singlet", "coordination_number": 6, "shape": "octahedral", "opposite_each_other": ["H₂O and H₂O", "H₂O and ring N (like atom 1) of C₂H₃N₃", "H₂O and ring N (like atom 1) of C₂H₃N₃"], "bonds_to_the_centre": [{"donor": "ring N (like atom 1) of C₂H₃N₃", "B3LYP-D4_lengths_Å": [2.107, 2.11], "ωB97M-V_bond_orders": [0.15, 0.15]}, {"donor": "H₂O", "B3LYP-D4_lengths_Å": [2.167, 2.169, 2.17, 2.171], "ωB97M-V_bond_orders": [0.1, 0.1, 0.1, 0.1]}], "ωB97M-V_charges_e": {"Zn": 1.55, "C₂H₃N₃, on average": 0.15, "H₂O, on average": 0.04}, "the_ligands'_movable_protons_are_on": {"ring N (like atom 3)": 2}, "most_positive_proton": {"on": "O", "ωB97M-V_charge_e": 0.432, "B3LYP-D4_bond_length_Å": 0.971}, "ωB97M-V_levels_eV": {"highest filled": -10.593, "lowest empty": 0.425}, "ωB97M-V_dipole_D": 1.51, "ωB97M-V_SMD_solvation_energy_kJ_per_mol": -732.2, "B3LYP-D4_zero_point_energy_kJ_per_mol": 581.9, "symmetry_number": 2, "searched": {"relaxations by the learned potential": 264, "constitutions ranked by DFT": 32, "forms that DFT began to relax": 9}, "other_forms": [{"form": "[Zn(C₂H₃N₃)₂(H₂O)₃]²⁺", "spin": "singlet", "shape": "trigonal bipyramidal", "donors": {"ring N (like atom 1) of C₂H₃N₃": 2, "H₂O": 3}, "the_ligands'_movable_protons_are_on": {"ring N (like atom 3)": 2}, "free_energy_above_it_with_no_outer_waters_kJ_per_mol": {"ωB97M-V": -1.5, "PBE0-D3(BJ)": -4.7, "r²SCAN-D4": 0.9, "LC-ωPBE-D3(BJ)": -8.1}}, {"form": "[Zn(C₂H₃N₃)₂(H₂O)₂]²⁺", "spin": "singlet", "shape": "tetrahedral", "donors": {"ring N (like atom 3) of C₂H₃N₃": 2, "H₂O": 2}, "the_ligands'_movable_protons_are_on": {"ring N (like atom 1)": 2}, "free_energy_above_it_with_no_outer_waters_kJ_per_mol": {"ωB97M-V": -1.2, "PBE0-D3(BJ)": -8.4, "r²SCAN-D4": 5.8, "LC-ωPBE-D3(BJ)": -17.2}}], "B3LYP-D4_harmonic_wavenumbers_cm⁻¹": "22 28 41 44 57 71 83 101 113 116 130 133 148 152 174 183 185 192 208 258 259 283 309 326 346 402 422 512 523 527 551 628 630 695 697 701 703 768 786 876 880 900 904 980 980 988 990 1072 1074 1122 1123 1149 1149 1227 1227 1346 1346 1439 1441 1544 1546 1566 1568 1579 1582 1582 1583 3283 3284 3292 3293 3470 3474 3576 3577 3748 3753 3801 3803 3825 3829", "B3LYP-D4_atoms_Å": "Zn 0.000 0.000 0.000; C -1.002 -0.881 3.931; N -1.505 -2.039 3.423; C -1.314 -1.981 2.085; N -0.724 -0.842 1.794; N -0.524 -0.144 2.957; H -1.005 -0.626 4.989; H -1.605 -2.756 1.379; C 3.147 -2.650 -0.525; N 3.843 -1.805 0.282; C 3.002 -0.791 0.588; N 1.849 -1.010 -0.006; N 1.935 -2.184 -0.710; H 3.554 -3.569 -0.943; H 3.250 0.057 1.222; O 0.728 1.608 1.262; O -1.886 1.004 -0.381; O 0.611 1.172 -1.722; O -0.715 -1.656 -1.201; H -1.943 -2.799 3.945; H 4.809 -1.912 0.595; H 0.369 1.344 2.140; H 0.348 2.478 1.067; H -1.860 1.962 -0.225; H -2.615 0.678 0.172; H 1.396 0.834 -2.183; H -0.065 1.275 -2.411; H -1.018 -1.412 -2.090; H 0.113 -2.174 -1.330", "forms_compared_with_outer_waters": {"about": "Each is from its own search, and as DFT left it. Their free energies are by ωB97M-V and the learned potential's vibrations, and are unsure by about 10 kJ/mol. ", "forms": [{"form": "[Zn(C₂H₃N₃)₂(H₂O)₄]²⁺", "spin": "singlet", "shape": "octahedral", "donors": {"ring N (like atom 1) of C₂H₃N₃": 2, "H₂O": 4}, "the_ligands'_movable_protons_are_on": {"ring N (like atom 3)": 2}, "free_energy_kJ_per_mol": 0}, {"form": "[Zn(C₂H₃N₃)₂(H₂O)₃]²⁺", "spin": "singlet", "shape": "trigonal bipyramidal", "donors": {"ring N (like atom 1) of C₂H₃N₃": 2, "H₂O": 3}, "the_ligands'_movable_protons_are_on": {"ring N (like atom 3)": 2}, "free_energy_kJ_per_mol": 13}]}, "its_clusters_with_outer_waters": [{"hydrogen_bonds_given_to_the_outer_waters": 7, "hydrogen_bonds_taken_from_them": 3, "ωB97M-V_charge_on_them_e": 0.39, "B3LYP-D4_bonds_to_the_centre_Å": {"ring N (like atom 1) of C₂H₃N₃": [2.145, 2.151], "H₂O": [2.102, 2.153, 2.154, 2.177]}, "ωB97M-V_chemical_potential_less_that_with_no_outer_waters_kJ_per_mol": -13.6}], "the_first_cluster's_B3LYP-D4_atoms_Å": "Zn 0.000 0.000 0.000; C -1.376 -0.990 3.838; N -1.668 -2.191 3.280; C -1.384 -2.064 1.963; N -0.944 -0.847 1.730; N -0.935 -0.160 2.917; H -1.501 -0.760 4.895; H -1.500 -2.854 1.224; C 2.887 -3.042 -0.104; N 3.450 -2.386 0.946; C 2.669 -1.304 1.177; N 1.682 -1.303 0.310; N 1.814 -2.400 -0.503; H 3.283 -3.961 -0.533; H 2.844 -0.564 1.954; O 0.787 1.496 1.373; O -1.746 1.207 -0.365; O 1.018 0.878 -1.615; O -0.738 -1.583 -1.259; H -2.038 -3.040 3.766; H 4.292 -2.653 1.457; H 0.338 1.274 2.213; H 0.475 2.412 1.123; H -1.560 2.026 -0.889; H -2.120 1.535 0.499; H 1.512 1.729 -1.629; H 0.696 0.749 -2.545; H -1.125 -1.367 -2.142; H 0.046 -2.150 -1.405; O -1.321 3.559 -1.662; H -2.115 4.093 -1.806; H -0.805 3.588 -2.509; O 3.448 2.257 1.568; H 2.533 1.889 1.579; H 3.702 2.333 2.500; O 2.416 3.208 -2.099; H 2.598 3.779 -1.311; H 3.284 2.987 -2.469; O 2.776 4.532 0.242; H 3.138 3.795 0.800; H 3.333 5.308 0.403; O -3.856 0.348 -1.906; H -4.394 -0.302 -1.430; H -3.152 0.621 -1.268; O 0.309 3.489 -3.818; H 0.358 4.244 -4.423; H 1.143 3.503 -3.287; O 0.112 3.976 0.638; H 1.004 4.356 0.472; H -0.347 3.919 -0.234; O -2.648 -4.405 4.638; H -3.529 -4.690 4.345; H -2.096 -5.199 4.556; O -2.037 -0.800 -3.544; H -2.413 -1.454 -4.152; H -2.803 -0.412 -3.044; O 0.179 0.704 -4.177; H 0.042 1.671 -4.244; H -0.705 0.288 -4.066; O -2.693 1.999 2.035; H -2.091 1.435 2.558; H -2.416 2.926 2.236; O -1.835 4.592 2.432; H -1.469 4.758 3.314; H -1.051 4.489 1.839"}, {"species": "[Zn(C₂H₂N₃)(C₂H₃N₃)(H₂O)₄]⁺", "spin": "singlet", "coordination_number": 6, "shape": "octahedral", "opposite_each_other": ["H₂O and H₂O", "H₂O and ring N (like atom 1) of C₂H₂N₃", "H₂O and ring N (like atom 1) of C₂H₃N₃"], "bonds_to_the_centre": [{"donor": "ring N (like atom 1) of C₂H₂N₃", "B3LYP-D4_lengths_Å": [2.054], "ωB97M-V_bond_orders": [0.18]}, {"donor": "ring N (like atom 1) of C₂H₃N₃", "B3LYP-D4_lengths_Å": [2.122], "ωB97M-V_bond_orders": [0.14]}, {"donor": "H₂O", "B3LYP-D4_lengths_Å": [2.184, 2.189, 2.19, 2.197], "ωB97M-V_bond_orders": [0.09, 0.1, 0.09, 0.09]}], "ωB97M-V_charges_e": {"Zn": 1.55, "C₂H₃N₃": 0.15, "C₂H₂N₃": -0.79, "H₂O, on average": 0.03}, "the_ligands'_movable_protons_are_on": {"ring N (like atom 3)": 1}, "most_positive_proton": {"on": "O", "ωB97M-V_charge_e": 0.429, "B3LYP-D4_bond_length_Å": 0.971}, "ωB97M-V_levels_eV": {"highest filled": -9.489, "lowest empty": 0.483}, "ωB97M-V_dipole_D": 16.66, "ωB97M-V_SMD_solvation_energy_kJ_per_mol": -336.7, "B3LYP-D4_zero_point_energy_kJ_per_mol": 546.9, "symmetry_number": 1, "searched": {"relaxations by the learned potential": 264, "constitutions ranked by DFT": 32, "forms that DFT began to relax": 9}, "other_forms": [{"form": "[Zn(C₂H₂N₃)(C₂H₃N₃)(H₂O)₃]⁺", "spin": "singlet", "shape": "trigonal bipyramidal", "donors": {"ring N (like atom 1) of C₂H₃N₃": 1, "ring N (like atom 1) of C₂H₂N₃": 1, "H₂O": 3}, "the_ligands'_movable_protons_are_on": {"ring N (like atom 3)": 1}, "free_energy_above_it_with_no_outer_waters_kJ_per_mol": {"ωB97M-V": -4.0, "PBE0-D3(BJ)": -7.6, "r²SCAN-D4": -1.9, "LC-ωPBE-D3(BJ)": -10.8}}, {"form": "[Zn(C₂H₃N₃)₂(OH)(H₂O)]⁺", "spin": "singlet", "shape": "tetrahedral", "donors": {"ring N (like atom 3) of C₂H₃N₃": 2, "H₂O": 1, "OH": 1}, "the_ligands'_movable_protons_are_on": {"ring N (like atom 1)": 2}, "free_energy_above_it_with_no_outer_waters_kJ_per_mol": {"ωB97M-V": -2.6, "PBE0-D3(BJ)": -8.4, "r²SCAN-D4": 3.5, "LC-ωPBE-D3(BJ)": -22.2}}], "B3LYP-D4_harmonic_wavenumbers_cm⁻¹": "55i 26i 26 36 41 58 80 85 101 118 129 135 150 165 175 185 187 198 216 248 262 282 300 334 371 384 408 494 499 520 533 630 668 702 703 704 783 878 889 892 902 906 981 990 993 1033 1073 1099 1126 1148 1190 1216 1229 1318 1334 1345 1430 1442 1529 1546 1567 1573 1581 1583 1584 3199 3238 3247 3284 3292 3461 3579 3751 3752 3804 3805 3827 3830", "B3LYP-D4_atoms_Å": "Zn 0.000 0.000 0.000; C 1.235 -3.633 1.615; N 2.450 -3.325 1.086; C 2.314 -2.110 0.505; N 1.077 -1.700 0.675; N 0.391 -2.658 1.375; H 1.018 -4.554 2.153; H 3.107 -1.575 -0.013; C 0.041 -0.710 -4.024; N -1.077 -1.455 -3.859; C -1.302 -1.346 -2.538; N -0.388 -0.587 -1.930; N 0.487 -0.171 -2.893; H 0.539 -0.557 -4.983; H -2.128 -1.815 -2.004; O -1.253 1.788 -0.245; O 0.459 1.039 1.872; O -1.723 -0.976 0.920; O 1.788 0.942 -0.845; H 1.150 0.594 2.389; H -1.506 1.927 -1.172; H 1.794 1.910 -0.785; H -1.294 -1.767 1.324; H 1.579 0.724 -1.796; H -0.838 2.621 0.032; H 3.296 -3.896 1.120; H -2.115 -0.481 1.656; H -0.303 1.099 2.471", "forms_compared_with_outer_waters": {"about": "Each is from its own search, and as DFT left it. Their free energies are by ωB97M-V and the learned potential's vibrations, and are unsure by about 10 kJ/mol. ", "forms": [{"form": "[Zn(C₂H₂N₃)(C₂H₃N₃)(H₂O)₄]⁺", "spin": "singlet", "shape": "octahedral", "donors": {"ring N (like atom 1) of C₂H₃N₃": 1, "ring N (like atom 1) of C₂H₂N₃": 1, "H₂O": 4}, "the_ligands'_movable_protons_are_on": {"ring N (like atom 3)": 1}, "free_energy_kJ_per_mol": 0}, {"form": "[Zn(C₂H₂N₃)(C₂H₃N₃)(H₂O)₃]⁺", "spin": "singlet", "shape": "trigonal bipyramidal", "donors": {"ring N (like atom 1) of C₂H₃N₃": 1, "ring N (like atom 1) of C₂H₂N₃": 1, "H₂O": 3}, "the_ligands'_movable_protons_are_on": {"ring N (like atom 3)": 1}, "free_energy_kJ_per_mol": 20}]}, "its_clusters_with_outer_waters": [{"hydrogen_bonds_given_to_the_outer_waters": 8, "hydrogen_bonds_taken_from_them": 5, "ωB97M-V_charge_on_them_e": 0.19, "B3LYP-D4_bonds_to_the_centre_Å": {"ring N (like atom 1) of C₂H₂N₃": [2.094], "ring N (like atom 1) of C₂H₃N₃": [2.162], "H₂O": [2.123, 2.127, 2.216, 2.243]}, "ωB97M-V_chemical_potential_less_that_with_no_outer_waters_kJ_per_mol": -19.6}], "the_first_cluster's_B3LYP-D4_atoms_Å": "Zn 0.000 0.000 0.000; C 2.071 -3.483 1.339; N 2.642 -3.361 0.113; C 2.037 -2.301 -0.468; N 1.144 -1.800 0.359; N 1.165 -2.546 1.506; H 2.333 -4.253 2.062; H 2.266 -1.930 -1.464; C 0.516 -0.603 -4.074; N -0.263 -1.693 -3.898; C -0.640 -1.582 -2.609; N -0.133 -0.496 -2.030; N 0.621 0.140 -2.976; H 1.005 -0.345 -5.014; H -1.277 -2.294 -2.085; O -0.976 1.934 -0.464; O 0.319 0.610 2.009; O -1.841 -0.856 0.633; O 1.937 0.994 -0.539; H 1.169 1.032 2.273; H -0.551 2.329 -1.269; H 1.932 1.943 -0.241; H -1.686 -1.402 1.444; H 1.907 0.993 -1.514; H -0.880 2.631 0.229; H 3.394 -3.957 -0.298; H -2.537 -0.207 0.908; H -0.407 1.121 2.437; O -0.672 3.875 1.455; H -1.119 3.345 2.161; H -1.207 4.673 1.333; O 4.010 -0.040 0.957; H 3.343 0.257 0.294; H 4.864 0.254 0.608; O -6.112 -0.145 2.311; H -6.376 0.147 3.198; H -6.073 -1.112 2.376; O -1.807 2.007 3.044; H -2.043 2.018 3.983; H -2.590 1.639 2.555; O -3.671 2.097 -0.991; H -2.688 2.067 -0.884; H -3.887 3.037 -1.082; O -3.717 0.937 1.478; H -4.578 0.560 1.777; H -3.885 1.424 0.636; O 0.191 2.860 -2.751; H 0.483 1.928 -2.942; H 1.007 3.346 -2.555; O 1.991 3.425 0.655; H 1.075 3.657 0.919; H 2.361 2.988 1.452; O -1.207 -2.323 2.868; H -1.134 -1.695 3.603; H -0.280 -2.421 2.518; O -0.886 -3.658 -5.718; H -0.680 -2.931 -5.061; H -1.703 -3.372 -6.154; O 4.653 -4.971 -0.938; H 4.434 -5.358 -1.801; H 5.487 -4.497 -1.088; O 2.778 1.677 2.670; H 3.365 1.042 2.188; H 3.095 1.709 3.585"}], "run_times": ["a search by a learned potential (OrbMol-v2, with a cheap continuum), with single points and forces by B3LYP-D4 in C-PCM water in PySCF, 2 runs (28 to 29 atoms): 1,008 to 1,130 s each on 16 vCPUs (AMD EPYC).", "relaxation of the likeliest forms by B3LYP-D4 in C-PCM water, in PySCF, 2 runs (28 to 29 atoms): 912 to 1,200 s each on 16 vCPUs (AMD EPYC, Intel Xeon).", "a search by a learned potential (OrbMol-v2, with a cheap continuum), with single points by B3LYP-D4 in C-PCM water in PySCF (3 atoms): 18 s on 8 vCPUs (AMD EPYC).", "relaxation of the likeliest forms by B3LYP-D4 in C-PCM water, in PySCF (3 atoms): 17 s on 4 vCPUs (AMD EPYC).", "vibrations by B3LYP-D4 in C-PCM water, in PySCF (3 atoms): 5 s on 4 vCPUs (AMD EPYC).", "def2-TZVPD single points in PySCF, in four functionals in SMD water, and in ωB97M-V also in C-PCM and a vacuum, 3 runs (3 to 23 atoms): 11 to 1,464 s each on 4 vCPUs (AMD EPYC).", "def2-TZVPD single points in PySCF, in four functionals in SMD water, and in ωB97M-V also in C-PCM and a vacuum, 6 runs (25 to 29 atoms): 534 to 1,034 s each on 8 vCPUs (AMD EPYC).", "vibrations by B3LYP-D4 in C-PCM water, in PySCF, 6 runs (22 to 29 atoms): 651 to 1,627 s each on 16 vCPUs (AMD EPYC).", "a search of outer waters by a learned potential (OrbMol-v2, with a cheap continuum), 4 runs (61 to 65 atoms): 845 to 2,033 s each on 32 vCPUs (AMD EPYC, Intel Xeon).", "relaxation with outer waters by B3LYP-D4 in C-PCM water, in PySCF, 4 runs (61 to 65 atoms): 891 to 1,564 s each on 32 vCPUs (AMD EPYC, Intel Xeon).", "def2-TZVPD single points in PySCF, in three functionals in SMD water, 4 runs (61 to 65 atoms): 1,134 to 2,002 s each on 32 vCPUs (AMD EPYC, Intel Xeon).", "vibrations with outer waters by B3LYP-D4 in C-PCM water, in PySCF, 8 runs (64 to 65 atoms): 2,321 to 4,027 s each on 32 vCPUs (AMD EPYC, Intel Xeon)."]}